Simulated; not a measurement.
{"material": "NbC on AlGaN₂(000-1)", "family": "contacts to nitride semiconductors", "design": {"semiconductor": "AlGaN2", "face": "(000-1)", "contact": "NbC"}, "name": "NbC on AlGaN₂(000-1)", "semiconductor": "AlGaN2", "semiconductor_face": "(000-1)", "contact": "NbC", "contact_structure": "rock salt", "contact_space_group": "Fm-3m", "spin": "none, so any magnetic order is left out", "terminating_element": null, "segregated_element": null, "method": "Periodic cells of alternating semiconductor and contact, each with two interfaces and its own orientation of the contact, which takes the strain. The learned potential PET-MAD chose each cell's endings and arrangement. Our DFT code then relaxed all but the semiconductor's middle in r²SCAN (PAW, 480 eV). A barrier joins r²SCAN's Fermi level to the bulk's HSE06 band edges through the electrostatic potential in that middle, with spin–orbit coupling in the valence edge. It is the named face's, and the interface energy is the mean of that face's and the opposite one's. The interface energy is against the bulk semiconductor and the strained contact, whose strain energy is the learned potential's, at the chemical potentials given, which are in the middle of any range that is left free, and against the pure element for any added atoms. That with no reservoir has each cell at the potentials that favour it least, of those that the two crystals allow with the difference between the two mixed elements held as given. A relaxation has settled once its forces are under 0.12 eV/Å and the next step promises under 0.03 eV, or once they are under 0.35 eV/Å and two steps have gained under 0.03 eV.", "check_against_measurements": {"summary": "This method failed its comparison with measurements on such contacts. Against published electron barriers of 13 contacts on GaN and AlN, it was 1.16 eV off (root mean square), though studies of n-type and p-type layers differ by more than that among themselves. Within one study, the difference between two contacts was 1.00 eV off, which is worse than the 0.42 eV of predicting none. AlGaN₂, BN, most compounds and interface energies are unchecked. That comparison came before the search was made to favour stoichiometric faces, and a rerun of most of its cases was still worse than predicting none. The calculated gaps of GaN and AlN are 3.15 and 5.61 eV, against a measured 3.43 (Liu et al., MRS Proceedings) and 6.02 (Physical Review B 82, 075208, 2010). So these values are this method's, and aren't known to be a real contact's.", "properties": {}}, "notes": ["across this face the ordered alloy is a stack of pure planes, and each face is tried with only three of its four endings, so which parent compound's layer the contact meets, and a surplus of up to a plane, needn't be a preference", "on this polar face the barrier is rough, as the potential's slope in the semiconductor's middle is followed in a straight line to the face", "every interface is clean and at 0 K; the search lets the outer 3 to 4 Å of each crystal mix, which for a reactive metal can take up most or all of the contact, as that may be only 11 Å thick", "the search is short and can miss the lowest arrangement, and the barriers have no image lowering or band bending", "the k-mesh is shifted to leave out the zone's centre, so states at a band's very edge aren't sampled; a negative barrier means that the Fermi level lies in the band, and its size is rough", "VASP supplied the band edges' small steps from the k-mesh to the true extrema, and the spin–orbit shift", "the two mixed elements' chemical potentials differ as the energies of formation of AlN and GaN do, or as nearly as the contact allows", "in choosing the cells, any more or less N than a stoichiometric face has was priced at whichever end of the semiconductor's range of chemical potentials favours it least", "AlGaN₂ is an ordered crystal, which stands for the alloy with equal parts", "the search could add or remove outer atoms, so the element that meets the contact needn't be the one that usually ends this face"], "caution": "Some of these results are doubtful; see the notes after them.", "electron_barrier_eV": 1.88, "hole_barrier_eV": 2.3, "hse06_band_gap_eV": 4.18, "interface_energy_J_per_m2": -0.21, "interface_energy_with_no_reservoir_J_per_m2": 1.04, "values_are": "means over the cells", "cells_without_a_result": 0, "barrier_standard_error_eV": 0.19, "barrier_standard_error_is": "from the 0.27 eV by which such a contact's cells usually scatter", "chemical_potentials_against_the_elements_eV": {"Al": -2.6, "Ga": -0.65, "N": -0.65, "Nb": -0.69, "C": -0.69}, "cells": [{"contact_face": "(111)", "contact_strains_percent": [-0.7, -0.7], "area_angstrom2": 25.7, "formula": "C15Al12Ga12N27Nb18", "electron_barrier_eV": 1.93, "hole_barrier_eV": 2.26, "interface_energy_J_per_m2": -0.23, "rough_electron_barrier_at_the_opposite_face_eV": 2.12, "k_mesh": [6, 6, 1], "largest_force_eV_per_angstrom": 0.056, "relaxation_settled": true, "thickest_mixed_layer_angstrom": 0.0, "contact_atoms": 33, "contact_atoms_over_3.6_angstrom_from_the_semiconductors": 24, "structure_from_the_learned_potential": {"lattice_angstrom": [[4.718, 2.724, 0.0], [-4.718, 2.724, 0.0], [-0.001, 1.816, 36.59]], "species": ["Nb", "Nb", "Nb", "C", "C", "C", "Nb", "Nb", "Nb", "N", "N", "N", "Ga", "Ga", "Ga", "N", "N", "N", "Al", "Al", "Al", "N", "N", "N", "Ga", "Ga", "Ga", "N", "N", "N", "Al", "Al", "Al", "N", "N", "N", "Ga", "Ga", "Ga", "N", "N", "N", "Al", "Al", "Al", "N", "N", "N", "Ga", "Ga", "Ga", "N", "N", "N", "Al", "Al", "Al", "N", "N", "N", "Nb", "Nb", "Nb", "C", "C", "C", "Nb", "Nb", "Nb", "C", "C", "C", "Nb", "Nb", "Nb", "C", "C", "C", "Nb", "Nb", "Nb", "C", "C", "C"], "cartesian_positions_angstrom": [[-3.143, 3.632, -13.56], [3.148, 3.631, -13.56], [0.003, 3.632, -13.56], [0.003, 1.813, -12.279], [1.576, 4.538, -12.279], [-1.57, 4.537, -12.279], [-1.567, 2.726, -10.988], [1.579, 2.725, -10.986], [0.005, 5.449, -10.985], [0.003, 3.629, -9.874], [3.149, 3.628, -9.874], [-3.142, 3.628, -9.874], [0.001, 3.631, -7.923], [3.147, 3.631, -7.923], [1.574, 0.907, -7.923], [-1.572, 2.723, -7.28], [1.574, 2.723, -7.28], [4.719, 2.723, -7.28], [-1.572, 2.724, -5.378], [0.001, -0.0, -5.378], [1.574, 2.723, -5.378], [-3.146, 3.631, -4.815], [-1.573, 0.907, -4.815], [0.0, 3.631, -4.815], [-3.145, 3.632, -2.846], [-1.573, 0.908, -2.846], [0.0, 3.632, -2.846], [-1.573, 2.724, -2.178], [0.0, 0.0, -2.178], [1.573, 2.724, -2.178], [-1.573, 2.724, -0.286], [0.0, 0.0, -0.286], [1.573, 2.724, -0.286], [-3.145, 3.632, 0.286], [-1.573, 0.908, 0.286], [0.0, 3.632, 0.286], [-3.145, 3.632, 2.252], [-1.573, 0.908, 2.252], [0.0, 3.632, 2.252], [-1.573, 2.724, 2.919], [0.0, 0.0, 2.919], [1.573, 2.724, 2.919], [-1.571, 2.725, 4.805], [0.001, 0.0, 4.805], [1.574, 2.724, 4.805], [-3.145, 3.632, 5.393], [-1.572, 0.908, 5.393], [0.001, 3.632, 5.393], [3.146, 3.633, 7.343], [0.001, 3.633, 7.343], [1.573, 0.909, 7.343], [-1.573, 2.725, 8.026], [1.573, 2.725, 8.026], [-4.718, 2.725, 8.026], [1.574, 2.725, 9.902], [0.002, 0.001, 9.902], [-1.571, 2.725, 9.902], [-1.571, 0.909, 10.489], [0.002, 3.633, 10.489], [1.574, 0.909, 10.489], [-1.57, 0.908, 12.609], [0.002, 3.632, 12.609], [-3.143, 3.632, 12.609], [3.146, 1.816, 13.738], [0.001, 1.816, 13.738], [-3.145, 1.816, 13.738], [1.574, 2.723, 15.116], [-4.717, 2.723, 15.116], [-1.571, 2.722, 15.117], [1.574, 0.905, 16.442], [-1.571, 0.905, 16.442], [0.002, 3.629, 16.442], [-3.144, 1.817, 17.756], [3.147, 1.817, 17.756], [0.002, 1.817, 17.756], [1.574, 2.722, 19.068], [-1.571, 2.722, 19.068], [0.001, -0.002, 19.068], [1.574, 0.911, 20.389], [-1.572, 0.911, 20.389], [0.001, 3.635, 20.389], [-3.144, 1.814, 21.689], [3.146, 1.813, 21.69], [0.001, 1.814, 21.689]]}, "structure_relaxed_in_r2scan": {"lattice_angstrom": [[4.718, 2.724, 0.0], [-4.718, 2.724, 0.0], [0.0, 1.79, 36.48]], "species": ["Nb", "Nb", "Nb", "C", "C", "C", "Nb", "Nb", "Nb", "N", "N", "N", "Ga", "Ga", "Ga", "N", "N", "N", "Al", "Al", "Al", "N", "N", "N", "Ga", "Ga", "Ga", "N", "N", "N", "Al", "Al", "Al", "N", "N", "N", "Ga", "Ga", "Ga", "N", "N", "N", "Al", "Al", "Al", "N", "N", "N", "Ga", "Ga", "Ga", "N", "N", "N", "Al", "Al", "Al", "N", "N", "N", "Nb", "Nb", "Nb", "C", "C", "C", "Nb", "Nb", "Nb", "C", "C", "C", "Nb", "Nb", "Nb", "C", "C", "C", "Nb", "Nb", "Nb", "C", "C", "C"], "cartesian_positions_angstrom": [[-3.146, 3.637, -13.544], [3.145, 3.635, -13.544], [0.002, 3.636, -13.544], [0.001, 1.83, -12.267], [1.573, 4.553, -12.266], [-1.572, 4.554, -12.266], [-1.572, 2.748, -10.994], [1.574, 2.748, -10.994], [0.001, 5.472, -10.994], [0.0, 3.638, -9.868], [3.146, 3.637, -9.868], [-3.145, 3.637, -9.868], [0.0, 3.631, -7.932], [3.146, 3.631, -7.932], [1.573, 0.907, -7.932], [-1.572, 2.723, -7.274], [1.573, 2.723, -7.273], [4.718, 2.723, -7.273], [-1.572, 2.723, -5.38], [0.0, -0.001, -5.38], [1.573, 2.723, -5.38], [-3.145, 3.631, -4.806], [-1.573, 0.907, -4.806], [0.0, 3.631, -4.806], [-3.145, 3.632, -2.846], [-1.573, 0.908, -2.846], [0.0, 3.632, -2.846], [-1.573, 2.724, -2.178], [0.0, 0.0, -2.178], [1.573, 2.724, -2.178], [-1.573, 2.724, -0.286], [0.0, 0.0, -0.286], [1.573, 2.724, -0.286], [-3.145, 3.632, 0.286], [-1.573, 0.908, 0.286], [0.0, 3.632, 0.286], [-3.145, 3.632, 2.252], [-1.573, 0.908, 2.252], [0.0, 3.632, 2.252], [-1.573, 2.724, 2.919], [0.0, 0.0, 2.919], [1.573, 2.724, 2.919], [-1.573, 2.725, 4.812], [-0.0, 0.0, 4.812], [1.573, 2.724, 4.812], [-3.146, 3.632, 5.386], [-1.572, 0.909, 5.386], [0.001, 3.632, 5.386], [3.146, 3.633, 7.347], [0.0, 3.633, 7.347], [1.573, 0.909, 7.347], [-1.572, 2.725, 8.008], [1.573, 2.725, 8.008], [-4.717, 2.725, 8.008], [1.573, 2.725, 9.903], [0.0, 0.001, 9.903], [-1.572, 2.725, 9.903], [-1.572, 0.909, 10.463], [0.001, 3.633, 10.463], [1.573, 0.909, 10.463], [-1.572, 0.915, 12.589], [0.001, 3.639, 12.589], [-3.145, 3.639, 12.589], [3.146, 1.82, 13.753], [0.001, 1.82, 13.753], [-3.144, 1.82, 13.753], [1.574, 2.73, 15.082], [-4.717, 2.73, 15.082], [-1.572, 2.73, 15.082], [1.574, 0.907, 16.402], [-1.572, 0.907, 16.402], [0.001, 3.631, 16.402], [-3.144, 1.802, 17.722], [3.146, 1.802, 17.722], [0.002, 1.802, 17.722], [1.574, 2.717, 18.998], [-1.571, 2.718, 18.998], [0.001, -0.006, 18.998], [1.574, 0.91, 20.294], [-1.571, 0.908, 20.295], [-0.001, 3.632, 20.295], [-3.144, 1.808, 21.604], [3.146, 1.807, 21.604], [0.001, 1.808, 21.604]]}}, {"contact_face": "(111)", "contact_strains_percent": [-0.7, -0.7], "area_angstrom2": 25.7, "formula": "C15Al12Ga12N27Nb18", "electron_barrier_eV": 1.83, "hole_barrier_eV": 2.35, "interface_energy_J_per_m2": -0.2, "rough_electron_barrier_at_the_opposite_face_eV": 2.14, "k_mesh": [6, 6, 1], "largest_force_eV_per_angstrom": 0.064, "relaxation_settled": true, "thickest_mixed_layer_angstrom": 0.0, "contact_atoms": 33, "contact_atoms_over_3.6_angstrom_from_the_semiconductors": 24, "structure_from_the_learned_potential": {"lattice_angstrom": [[4.718, 2.724, 0.0], [-4.718, 2.724, 0.0], [-1.57, 0.901, 36.604]], "species": ["Nb", "Nb", "Nb", "C", "C", "C", "Nb", "Nb", "Nb", "N", "N", "N", "Ga", "Ga", "Ga", "N", "N", "N", "Al", "Al", "Al", "N", "N", "N", "Ga", "Ga", "Ga", "N", "N", "N", "Al", "Al", "Al", "N", "N", "N", "Ga", "Ga", "Ga", "N", "N", "N", "Al", "Al", "Al", "N", "N", "N", "Ga", "Ga", "Ga", "N", "N", "N", "Al", "Al", "Al", "N", "N", "N", "Nb", "Nb", "Nb", "C", "C", "C", "Nb", "Nb", "Nb", "C", "C", "C", "Nb", "Nb", "Nb", "C", "C", "C", "Nb", "Nb", "Nb", "C", "C", "C"], "cartesian_positions_angstrom": [[-1.572, 0.908, -13.56], [-3.146, 3.631, -13.56], [0.0, 3.632, -13.559], [1.573, 2.722, -12.28], [-1.572, 2.722, -12.28], [0.0, 5.446, -12.28], [3.147, 1.814, -10.989], [0.002, 1.815, -10.986], [-3.143, 1.814, -10.986], [-3.145, 3.629, -9.874], [0.001, 3.629, -9.874], [-1.572, 0.906, -9.874], [0.001, 3.631, -7.923], [1.574, 0.907, -7.923], [-1.572, 0.907, -7.923], [0.0, -0.001, -7.281], [1.573, 2.723, -7.281], [-1.572, 2.724, -7.281], [-1.572, 2.724, -5.378], [0.001, -0.0, -5.378], [1.574, 2.724, -5.378], [-3.145, 3.631, -4.814], [-1.573, 0.907, -4.814], [0.0, 3.631, -4.814], [-3.145, 3.632, -2.846], [-1.573, 0.908, -2.846], [0.0, 3.632, -2.846], [-1.573, 2.724, -2.178], [0.0, 0.0, -2.178], [1.573, 2.724, -2.178], [-1.573, 2.724, -0.286], [0.0, 0.0, -0.286], [1.573, 2.724, -0.286], [-3.145, 3.632, 0.286], [-1.573, 0.908, 0.286], [0.0, 3.632, 0.286], [-3.145, 3.632, 2.252], [-1.573, 0.908, 2.252], [0.0, 3.632, 2.252], [-1.573, 2.724, 2.919], [0.0, 0.0, 2.919], [1.573, 2.724, 2.919], [-1.571, 2.724, 4.805], [0.001, 0.0, 4.805], [1.574, 2.724, 4.805], [-3.145, 3.631, 5.393], [-1.572, 0.908, 5.393], [0.001, 3.632, 5.393], [0.001, 3.633, 7.342], [1.574, 0.909, 7.342], [-1.572, 0.909, 7.342], [0.0, 0.001, 8.026], [-1.572, 2.725, 8.026], [1.573, 2.724, 8.026], [-1.571, 2.725, 9.899], [0.002, 0.0, 9.899], [1.575, 2.724, 9.899], [-1.57, 0.908, 10.489], [0.002, 3.632, 10.489], [1.574, 0.908, 10.489], [0.002, 3.628, 12.615], [3.147, 3.628, 12.615], [-3.144, 3.628, 12.615], [0.002, 5.442, 13.754], [-1.571, 2.718, 13.754], [1.574, 2.718, 13.754], [0.001, 1.809, 15.126], [1.574, 4.533, 15.126], [-1.572, 4.533, 15.126], [-3.144, 3.624, 16.458], [0.002, 3.624, 16.458], [3.147, 3.624, 16.458], [-1.571, 2.72, 17.769], [1.574, 2.72, 17.769], [0.001, -0.004, 17.769], [0.002, 1.808, 19.083], [-1.57, 4.532, 19.083], [1.575, 4.532, 19.083], [1.574, 0.904, 20.402], [0.001, 3.628, 20.402], [-1.572, 0.904, 20.402], [-1.57, 2.716, 21.704], [1.575, 2.716, 21.704], [0.003, 5.44, 21.704]]}, "structure_relaxed_in_r2scan": {"lattice_angstrom": [[4.718, 2.724, 0.0], [-4.718, 2.724, 0.0], [-1.571, 0.927, 36.502]], "species": ["Nb", "Nb", "Nb", "C", "C", "C", "Nb", "Nb", "Nb", "N", "N", "N", "Ga", "Ga", "Ga", "N", "N", "N", "Al", "Al", "Al", "N", "N", "N", "Ga", "Ga", "Ga", "N", "N", "N", "Al", "Al", "Al", "N", "N", "N", "Ga", "Ga", "Ga", "N", "N", "N", "Al", "Al", "Al", "N", "N", "N", "Ga", "Ga", "Ga", "N", "N", "N", "Al", "Al", "Al", "N", "N", "N", "Nb", "Nb", "Nb", "C", "C", "C", "Nb", "Nb", "Nb", "C", "C", "C", "Nb", "Nb", "Nb", "C", "C", "C", "Nb", "Nb", "Nb", "C", "C", "C"], "cartesian_positions_angstrom": [[-1.573, 0.903, -13.538], [-3.146, 3.627, -13.538], [-0.0, 3.627, -13.538], [1.573, 2.714, -12.264], [-1.573, 2.713, -12.264], [0.0, 5.438, -12.264], [3.146, 1.8, -10.989], [0.0, 1.801, -10.988], [-3.145, 1.8, -10.987], [-3.146, 3.629, -9.862], [0.0, 3.629, -9.862], [-1.573, 0.905, -9.862], [-0.0, 3.634, -7.929], [1.573, 0.91, -7.929], [-1.572, 0.91, -7.929], [0.0, 0.002, -7.273], [1.573, 2.726, -7.273], [-1.573, 2.726, -7.273], [-1.572, 2.726, -5.38], [-0.0, 0.002, -5.38], [1.573, 2.725, -5.38], [-3.145, 3.633, -4.805], [-1.573, 0.91, -4.805], [0.0, 3.634, -4.805], [-3.145, 3.632, -2.846], [-1.573, 0.908, -2.846], [0.0, 3.632, -2.846], [-1.573, 2.724, -2.178], [0.0, 0.0, -2.178], [1.573, 2.724, -2.178], [-1.573, 2.724, -0.286], [0.0, 0.0, -0.286], [1.573, 2.724, -0.286], [-3.145, 3.632, 0.286], [-1.573, 0.908, 0.286], [0.0, 3.632, 0.286], [-3.145, 3.632, 2.252], [-1.573, 0.908, 2.252], [0.0, 3.632, 2.252], [-1.573, 2.724, 2.919], [0.0, 0.0, 2.919], [1.573, 2.724, 2.919], [-1.572, 2.723, 4.811], [-0.0, -0.001, 4.811], [1.573, 2.723, 4.811], [-3.145, 3.631, 5.388], [-1.573, 0.907, 5.388], [0.001, 3.631, 5.388], [0.001, 3.63, 7.348], [1.574, 0.906, 7.348], [-1.572, 0.906, 7.348], [0.001, -0.002, 8.008], [-1.571, 2.721, 8.008], [1.573, 2.722, 8.008], [-1.572, 2.721, 9.905], [0.001, -0.003, 9.905], [1.573, 2.721, 9.905], [-1.572, 0.905, 10.47], [0.0, 3.629, 10.47], [1.573, 0.905, 10.47], [0.001, 3.623, 12.607], [3.146, 3.623, 12.607], [-3.144, 3.623, 12.607], [0.001, 5.442, 13.768], [-1.572, 2.718, 13.768], [1.574, 2.718, 13.768], [0.001, 1.808, 15.098], [1.574, 4.532, 15.098], [-1.572, 4.532, 15.098], [-3.144, 3.629, 16.42], [0.001, 3.629, 16.42], [3.147, 3.629, 16.42], [-1.572, 2.73, 17.746], [1.574, 2.73, 17.746], [0.001, 0.006, 17.746], [0.001, 1.818, 19.021], [-1.571, 4.542, 19.021], [1.574, 4.542, 19.021], [1.574, 0.908, 20.315], [0.002, 3.632, 20.315], [-1.571, 0.908, 20.315], [-1.571, 2.729, 21.629], [1.574, 2.729, 21.629], [0.001, 5.453, 21.629]]}}], "notes_on_the_results": {"notes": ["in cells 1 and 2 the two interfaces together hold much more N than the semiconductor's formula gives, as the search could add and remove atoms; a real contact with less N to draw on could have another barrier", "a negative interface energy may mean that the two crystals gain by reacting, or may come from where a free chemical potential was put in its range. The barrier is that of the arrangements found, and another search could give a different one", "the search could add or remove atoms at the chemical potentials given, as if from a reservoir, and the interface energy includes what that gained; had the two crystals been their only source, with pure elements left over or the alloy's proportions shifted, the same cells would give 1.04 J/m², or less if those elements reacted in turn"]}, "run_times": ["structure search with the learned potential PET-MAD, 3 runs (84 to 195 atoms): 319 to 684 s each on 16 vCPUs (AMD EPYC, Intel Xeon).", "r²SCAN relaxation in our DFT code, 2 runs (84 atoms): 93 to 137 s each on 16 vCPUs (AMD EPYC).", "r²SCAN single point in our DFT code (84 atoms): 211 s on 16 vCPUs (AMD EPYC).", "r²SCAN single point in our DFT code (84 atoms): 112 s on 16 vCPUs (Intel Xeon)."]}